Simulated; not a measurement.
{"material": "amorphous Si₅₃Mg₄₇ oxynitride with 43% N", "nominal_atomic_percent": {"Mg": 20.8, "N": 23.97, "O": 31.77, "Si": 23.46}, "how_its_cells_were_made": "The learned potential PET-MAD-S 1.6 cooled 6 melts of about 100 atoms (starting temperature 3500 to 4100 K) at 77 to 91 K/ps, with its pressure corrected to DFT's, to 45% of their starting temperature, and then to 300 K in a few ps. VASP, in r²SCAN+rVV10 without spin, then relaxed each glass's atoms and volume at 0 K. Springs kept the hot anions from pairing. So fast a quench leaves more disorder than a real glass has, and the composition may really crystallise or unmix.", "cell": "Number 4 of 6. One cell's values scatter about the glass's.", "atoms_in_the_cell": {"Mg": 20, "N": 24, "O": 32, "Si": 24}, "structure": {"method": "A learned potential's quench, last relaxed in r²SCAN+rVV10 by our DFT code.", "cubic_cell_side_angstrom": 10.39, "positions_angstrom": {"Mg": [[8.58, 4.91, 6.57], [1.23, 0.97, 4.68], [6.71, 0.5, 9.2], [9.9, 9.61, 8.74], [7.72, 1.94, 1.28], [2.23, 3.45, 3.3], [3.81, 7.81, 2.06], [1.6, 4.63, 6.37], [6.57, 1.46, 4.78], [7.24, 7.59, 8.83], [3.26, 4.83, 0.62], [10.29, 5.06, 0.98], [3.42, 6.86, 5.27], [1.8, 9.83, 1.82], [9.92, 7.67, 6.2], [8.82, 0.05, 3.3], [6.83, 8.16, 4.12], [5.0, 4.19, 5.97], [3.76, 10.04, 9.66], [0.46, 3.11, 9.27]], "N": [[6.96, 2.59, 9.29], [2.6, 10.01, 3.94], [1.45, 8.29, 5.87], [4.08, 8.79, 6.07], [4.0, 2.76, 7.17], [2.62, 8.95, 8.45], [4.88, 6.02, 1.8], [5.2, 3.95, 3.87], [5.18, 9.2, 3.3], [0.2, 9.15, 3.39], [4.74, 4.44, 9.24], [9.88, 1.63, 5.45], [8.21, 8.64, 2.29], [3.81, 0.12, 1.28], [2.37, 7.33, 3.44], [8.69, 7.2, 4.59], [3.55, 2.99, 1.78], [6.58, 0.09, 0.97], [7.23, 5.78, 2.73], [10.07, 6.3, 2.67], [0.31, 7.66, 9.16], [9.04, 4.33, 4.6], [7.2, 1.03, 7.05], [1.47, 1.28, 0.87]], "O": [[5.32, 6.51, 4.64], [8.14, 9.28, 9.68], [4.66, 0.84, 5.32], [8.09, 2.02, 3.47], [0.19, 5.85, 6.97], [6.75, 8.64, 6.82], [1.72, 5.03, 4.44], [7.01, 5.3, 10.35], [2.94, 6.4, 9.41], [6.13, 3.28, 1.23], [6.64, 7.69, 0.44], [8.48, 6.43, 7.99], [2.37, 0.48, 6.58], [10.22, 1.13, 8.38], [10.26, 5.01, 9.48], [3.55, 5.54, 6.88], [9.17, 9.33, 6.92], [7.54, 10.02, 4.8], [2.35, 8.28, 0.65], [9.32, 0.77, 1.53], [9.77, 3.16, 0.78], [2.33, 3.69, 9.5], [3.83, 1.7, 9.69], [6.75, 3.84, 6.71], [0.33, 2.44, 3.13], [5.24, 7.09, 8.12], [1.74, 5.04, 1.86], [1.02, 3.06, 7.25], [5.31, 9.64, 8.62], [2.58, 2.41, 4.89], [5.53, 1.47, 2.96], [8.94, 3.15, 7.51]], "Si": [[7.78, 9.97, 6.43], [3.64, 3.08, 8.76], [5.29, 0.05, 2.07], [3.11, 1.63, 0.87], [9.45, 7.92, 3.14], [1.96, 7.81, 9.51], [0.07, 1.89, 1.51], [5.58, 5.52, 3.36], [6.49, 6.23, 1.22], [10.06, 6.25, 8.5], [1.6, 8.66, 4.22], [10.16, 2.07, 7.05], [4.17, 9.8, 4.55], [8.7, 5.7, 3.72], [5.06, 2.98, 2.5], [7.36, 2.62, 7.63], [7.54, 9.09, 0.84], [6.22, 3.89, 10.03], [2.48, 9.21, 6.83], [4.12, 5.88, 8.4], [1.38, 5.99, 3.15], [3.4, 1.69, 6.08], [5.2, 8.63, 7.37], [9.36, 2.72, 4.25]]}}, "density": {"method": "The volume that VASP's r²SCAN+rVV10 gave after the learned potential's quench.", "known_error": "It was 4% from the measured density (root mean square) in 45 oxide glasses and dense films.", "g_per_cm3": 2.97}, "thermal_conductivity": {"method": "Calculated by the harmonic theory of Allen and Feldman, in r²SCAN+rVV10 without spin, by our plane-wave PAW DFT code. That relaxed the cell's atoms again at its volume, to 0.003 eV/Å, and found its force constants by perturbation theory, at 500 eV and Γ. They were interpolated to 4×4×4 wavevectors, with the long-ranged forces of the Born charges. A mode's diffusivity sums its couplings to the others by the heat flux, and we gave that sum's delta function a Gaussian's standard deviation of 1.5 meV, which is four spacings of the lower half of the modes. The modes have Bose–Einstein statistics, and the structure is frozen at every temperature. Anharmonicity, the long free paths of sound waves, any electrons' heat and a film's interfaces are left out.", "known_error": "It usually reads low, and it failed its check on films. For about 55 bulk oxide glasses at room temperature, it gave a median 0.8 of the measured value, and 0.65 to 1.1 for eight in ten. About a quarter of those were measured as diffusivities, which we multiplied by our own heat capacities. For 19 oxide and nitride films the median was 0.8 too, but that range was 0.5 to 1.6, and it predicted the changes between one laboratory's films no better than assuming none. In–Zn and In–Ga–Zn oxides read 0.45 to 0.75, and no oxide of Hf or Zr could be checked. Other temperatures are nearly unchecked, and the cold values can be much lower still, as Si₃N₄'s was at 100 K.", "cautions": ["Some of these results are doubtful; see the notes after them."], "at_300_k_w_per_m_k": 1.19, "along_x_y_and_z_at_300_k_w_per_m_k": [1.12, 1.25, 1.22], "by_temperature_w_per_m_k": {"100 K": 0.513, "150 K": 0.777, "200 K": 0.965, "250 K": 1.1, "300 K": 1.19, "400 K": 1.32, "500 K": 1.39, "600 K": 1.44}, "notes_on_the_results": {"cautions": ["In this cell, halving or doubling the Gaussian changes the value at 100 K by 10%."]}}, "dielectric_response": {"method": "Perturbation theory in r²SCAN+rVV10 by our DFT code, on a shifted 2×2×2 mesh, with the ions' part from the harmonic modes at Γ. One soft mode can dominate that part in a cell.", "known_error": "These weren't themselves checked against measurements. In 356 oxide cells both constants were a median 2% above those of a method in VASP, whose static constant erred by about 25% against measured oxides. That one was 1.6 to 1.8 times too high for five of nine films with much La or Zr, and only 0.4 to 0.6 of the four highest measured constants, those of Nb₂O₅, SrTa₂O₆, LaLuO₃ and a bismuth borate.", "electronic_dielectric_constant": 3.23, "static_dielectric_constant": 9.41, "mean_born_charges_e": {"Mg": 2.1, "N": -2.25, "O": -1.91, "Si": 3.04}}, "run_times": ["r²SCAN+rVV10 relaxation, perturbation theory with a field and Allen–Feldman sums in our DFT code (100 atoms): 375 s on 16 vCPUs (AMD EPYC)."]}